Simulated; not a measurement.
{"formula": "PdGa2Al", "space_group": "Cmcm", "property": "relaxed structure and formation energy", "method": {"name": "r²SCAN", "program": "dft", "known_error": "On alloys and other crystals with few anions or none in our tests, it missed measured formation enthalpies by 0.05 eV per atom and volumes by 1.5% on average. Its competing phases and elements may have used any of our builds. Put on one zero, their energies agreed within 0.13 meV per atom in nine of ten, but about one magnetic run in fifty ended in another state."}, "notes": ["A learned potential took the relaxation's first steps, and DFT finished it. No distortion of lower symmetry was looked for, except any that an order of spins or orbitals brings, so the crystal may be unstable against one.", "The hull is built from a list of measured and predicted phases of these elements, in the same method. Most of those were relaxed by a learned potential and then loosely by DFT, which in a few left the potential's cell as it was.", "In our tests the cohesive energies of 22 transition metals missed by 0.4 eV per atom on average, and a compound carries its elements' errors in proportion.", "The states at the Fermi level are averaged over about 0.1 eV.", "The formation energy is relative to fcc Pd (ferromagnetic in r²SCAN, unlike the real metal; the moments lower that metal by about 10 meV per Pd atom), α-Ga and fcc Al.", "Our list of phases has no other structure of this formula, so none was compared."], "structure": {"cell": {"a": 3.723, "b": 8.756, "c": 8}, "sites": [["Pd", "4c", 0, 0.2113, 0.25], ["Ga", "8f", 0, 0.3613, 0.538], ["Al", "4c", 0, 0.9225, 0.25]], "relaxed_in": "r²SCAN", "before_relaxation": {"source": "a calculated one from the Alexandria database", "space_group": "Cmcm", "cell": {"a": 3.561, "b": 9.077, "c": 8.256}, "sites": [["Pd", "4c", 0, 0.222, 0.25], ["Ga", "8f", 0, 0.3647, 0.5368], ["Al", "4c", 0, 0.9362, 0.25]]}}, "values": {"formation_energy_eV_per_atom": -0.357, "energy_above_hull_meV_per_atom": 106, "cohesive_energy_eV_per_atom": 3.7, "band_gap_eV": 0.0, "states_at_fermi_level_per_eV_per_atom": 0.22, "unenhanced_sommerfeld_coefficient_mJ_per_K2_per_mol_of_atoms": 0.53, "density_g_per_cm3": 6.95, "volume_Å3_per_atom": 16.3, "magnetic_order": "none", "dimensions_of_bonding": 3, "is_polar": false, "nearest_neighbours_Å": {"Ga–Ga": 2.5, "Pd–Al": 2.53}, "neighbours": {"Pd": "3 Al (1 at 2.53 and 2 at 2.62 Å) and 6 Ga (4 at 2.60 and 2 at 2.65 Å)", "Ga": "3 Ga (1 at 2.50 and 2 at 2.76 Å), 3 Pd (2 at 2.60 and 1 at 2.65 Å) and 5 Al (3 at 3.01 and 2 at 3.15 Å)", "Al": "3 Pd (1 at 2.53 and 2 at 2.62 Å) and 10 Ga (6 at 3.01 and 4 at 3.15 Å)"}, "shortest_distances_of_other_pairs_Å": {"Pd–Pd": 3.72, "Al–Al": 3.72}, "lowest_mixture_of_other_formulas": [{"formula": "PdAl", "space_group": "P2_13", "share_of_atoms": 0.5, "formation_energy_eV_per_atom": -0.926, "structure_is_from": "the Materials Project"}, {"formula": "Ga", "share_of_atoms": 0.5}], "energy_above_that_mixture_meV_per_atom": 106}, "notes_on_the_results": {"notes": ["No moments survive from a start with parallel spins."]}, "run_times": {"relaxation_and_ground_state": ["The learned potential PET-MAD, first guess at the structure, which DFT may not use (8 atoms): 11 s on 4 vCPUs (AMD EPYC).", "r²SCAN single point, 4 runs (8 atoms): from 7 s (240 k-points, light settings) to 25 s (800 k-points) on 4 vCPUs (AMD EPYC), summing to 54 s.", "r²SCAN relaxation (8 atoms, 320 k-points, 7 steps): 8 s on 16 vCPUs (AMD EPYC).", "r²SCAN single point with band energies (8 atoms, 384 k-points, bands at 292 k-points): 11 s on 16 vCPUs (AMD EPYC).", "Together these used 9.4 vCPU-minutes."]}}